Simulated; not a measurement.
{"what": "The passage of one Pt atom through monolayer 1H-TaS₂ with one S vacancy in the upper face.", "series": ["Metals through monolayer 1H-TaS₂ with one S vacancy in the upper face (the metal changes)", "Pt through openings in monolayer 1H-TaS₂ (the opening changes)", "Pt through sheets with one chalcogen vacancy in the upper face (the sheet changes)"], "method": "Plane-wave PAW DFT in our DFT code, with a smooth cutoff about 570 eV, Gaussian smearing of 0.1 eV, a dipole correction and a search for lower electronic states at each minimum and top. Structures, and every value that names no other method, are from rev-vdW-DF2 on a shifted 2×2 k-mesh, at its own lattice constant. The values of r²SCAN+rVV10, RPBE are single points at those structures, and not their own minima or saddles. RPBE has no dispersion. In our tests r²SCAN+rVV10 made cells of this sheet magnetic with no guest, which is probably false and makes that method's values noisy. Each value under energies includes the change that rev-vdW-DF2 gave on a shifted 4×4 k-mesh. The periodic cell is neutral, with one guest, and the sheet free-standing, with no substrate, metal film or field. Energies are static, with no zero-point or thermal terms, and with collinear spin and no spin–orbit coupling.", "search": "The learned potential PET-MAD-S 1.6 proposed the structures: it dropped the atom on up to ten spots of each face (or of one, where they're alike) and put it at 16 random places in the sheet, all within 2.5 Å of the defect's middle, and relaxed 14 ways through, of which 3 had their minima relaxed in DFT. The minima and tops given here were then relaxed in rev-vdW-DF2, with every atom free and the cell fixed, the tops by a climbing elastic band. The atom was also dropped into the widest channel, and straight over the potential's best landing, in rev-vdW-DF2 itself. The path is the lowest over all those hops, which may be joined through copies by symmetry. Hops that looked far lower than the highest weren't climbed. No path was tried on which the atom stays behind in place of one of the sheet's, so a lower route may exist.", "lab_check": "The barriers are unchecked, as we found no measured one for a metal's passage through a known opening. Against related measurements, mostly on supported sheets or bulk crystals, r²SCAN+rVV10 missed two of our marks. Taking a top under the free atom's energy plus 0.3 eV as passable, it gave 4 of 5 reported outcomes (3 of them inferred with DFT's help), but not the only one that was blocked, Au at bilayer silica. For K on graphene it gave a binding 46% (0.46 eV) stronger, and a height just over 7% lower, than those on graphite, against marks of 25% and 7%. It met our marks on 6 bond lengths in graphene's holes (1.2% off on average; 4 are EXAFS fits of N-doped carbon powders) and on adatoms' sites and magnetism (5 of 6 right, but not Co's site).", "known_errors": "The search can miss a lower path or minimum. A second one, with other random starts and twice the effort, moved 5 of 58 random cases' barriers by over 0.1 eV: one down by 0.4 eV (53%), and four up by 8 to 14%. Another learned potential led DFT to a barrier over 0.1 eV lower in 2 of 27 (by 4 to 5%), and to such a deeper minimum in 1 of 28 (by 7% of its binding). Cells about twice as large moved 10 barriers by 0.05 eV on average (1.5% of their mean, but 45% of the smallest), and their binding energies by up to 7%, though the cases that depend most on the k-mesh weren't among them. In 4 cases VASP, on the same structures, differed by up to 0.02 eV in the barrier (at most 8%) and up to 0.13 eV in the binding energy (29% of that one).", "definitions": "A minimum counts if the guest has pulled none of the sheet's atoms from its place and lies within 3.3 Å of the defect's axis, or else only where no other was found. A landing is the lowest such one that an atom dropped from that side relaxed into, which can lie within the sheet, or at which the proposed paths stopped at over 2.1 Å from the middle on that side, if the way from there has the same top. A barrier is the path's top over that landing, so it leaves out the energy to get away again afterwards. The binding energy is the free atom's and the empty sheet's, less that of the deepest minimum that counts, which needn't lie on the path. A height is over the sheet's middle plane, as that lies about the atom. The solid metal is fcc Pt.", "empty_sheet": {"cell": "Ta16S31", "unstrained_lattice_constant_A": 3.325, "faces_are_alike": false, "widest_straight_channel_radius_to_the_nuclei_A": 1.9, "cell_moment_muB": {"rev-vdW-DF2": 0.0, "r²SCAN+rVV10": 0.07, "RPBE": 0.0}, "work_function_of_the_upper_face_eV": 5.92, "about": "This is the lowest form that was found from starts near the plain cut. One whose atoms have hopped to other sites could be lower.", "largest_move_as_the_opening_relaxed_A": 0.66}, "free_atom_moment_muB": {"rev-vdW-DF2": 2.0, "r²SCAN+rVV10": 2.0, "RPBE": 2.0}, "outcome": "On the way from below the atom meets a trap, out of which it has to climb about 3.0 eV in rev-vdW-DF2, more than the barrier from that side.", "energies": {"barrier_from_above_eV": {"rev-vdW-DF2": 2.92, "r²SCAN+rVV10": 3.07, "RPBE": 2.87}, "barrier_from_below_eV": {"rev-vdW-DF2": 1.2, "r²SCAN+rVV10": 1.41, "RPBE": 1.13}, "binding_energy_eV": {"rev-vdW-DF2": 6.07, "r²SCAN+rVV10": 6.17, "RPBE": 4.97}, "top_over_the_free_atom_eV": {"rev-vdW-DF2": -3.15, "r²SCAN+rVV10": -3.1, "RPBE": -2.1}, "deepest_minimum_over_the_solid_metal_eV": {"rev-vdW-DF2": -0.16}, "top_over_the_solid_metal_eV": {"rev-vdW-DF2": 2.75}, "deepest_minimum_over_an_adatom_on_the_perfect_sheet_eV": {"rev-vdW-DF2": -2.03, "r²SCAN+rVV10": -2.43, "RPBE": -1.9}, "top_over_an_adatom_on_the_perfect_sheet_eV": {"rev-vdW-DF2": 0.89, "r²SCAN+rVV10": 0.64, "RPBE": 0.98}}, "agreement": {"barrier_from_above": "The 3 functionals span 0.20 eV (7% of rev-vdW-DF2's value), and agree on the sign.", "binding_energy": "The 3 functionals span 1.20 eV (20% of rev-vdW-DF2's value), and agree on the sign.", "top_over_the_free_atom": "The 3 functionals span 1.05 eV (33% of rev-vdW-DF2's value), and agree on the sign."}, "rates": {"about": "log₁₀ of the passages a second of an atom at the upper landing, by Arrhenius's law with an assumed, and not calculated, attempt frequency of 10¹³ per second. It leaves out getting away on the far side, and the atom's leaving by easier ways.", "at_100_C": {"rev-vdW-DF2": -26.4, "r²SCAN+rVV10": -28.5, "RPBE": -25.8, "spread_in_decades": 2.7}, "at_400_C": {"rev-vdW-DF2": -8.9, "r²SCAN+rVV10": -10.0, "RPBE": -8.5, "spread_in_decades": 1.5}}, "landing_from_above": {"height_A": 1.58, "nearest_neighbours_A": {"Ta": [2.58, 2.58, 2.58]}, "guest_hirshfeld_moment_muB": 0.0, "guest_bader_charge_e": -0.67, "largest_move_of_a_sheet_atom_A": 0.64, "cell_moment_muB": {"rev-vdW-DF2": 0.0, "r²SCAN+rVV10": 1.65, "RPBE": 1.01}, "work_function_of_the_upper_face_eV": 5.92}, "landing_from_below": {"height_A": -1.62, "nearest_neighbours_A": {"S": [2.3, 2.4, 2.4], "Ta": [2.64, 2.65, 2.88]}, "guest_hirshfeld_moment_muB": 0.0, "guest_bader_charge_e": -0.24, "largest_move_of_a_sheet_atom_A": 0.82, "cell_moment_muB": {"rev-vdW-DF2": 0.0, "r²SCAN+rVV10": 0.54, "RPBE": 0.0}, "work_function_of_the_upper_face_eV": 5.83}, "top_of_the_path": {"height_A": 0.19, "nearest_neighbours_A": {"S": [2.31, 2.39], "Ta": [2.64, 2.71, 2.78]}, "guest_hirshfeld_moment_muB": 0.0, "guest_bader_charge_e": -0.36, "sheet_bonds_opened": ["S–Ta from 2.38 to 4.23 Å", "S–Ta from 2.42 to 3.59 Å", "S–Ta from 2.51 to 4.40 Å"], "sheet_bonds_made": ["S–Ta from 3.92 to 2.42 Å"], "largest_move_of_a_sheet_atom_A": 1.77, "cell_moment_muB": {"rev-vdW-DF2": 0.0, "r²SCAN+rVV10": 0.08, "RPBE": 0.0}, "work_function_of_the_upper_face_eV": 5.72, "energy_of_bending_the_sheet_alone_eV": 3.47}, "path": {"about": "From above to below, in rev-vdW-DF2, without the finer mesh. Energies count from the landing from above, and the images' include the smearing's entropy.", "steps": [{"minimum_eV": 0.0, "height_A": 1.58, "nearest_neighbours_A": {"Ta": [2.58, 2.58, 2.58]}}, {"hop": "climbed", "top_eV": 2.65, "images_height_A": [1.58, 1.59, 1.39, 0.99, 0.85], "images_eV": [0.01, 0.58, 1.93, 2.68, 2.58], "images_cell_moment_muB": [0, 0, 0, 0, 0]}, {"minimum_eV": 2.56, "height_A": 0.85, "nearest_neighbours_A": {"S": [2.33, 2.52], "Ta": [2.62, 2.69, 2.84]}}, {"hop": "climbed", "top_eV": 2.94, "images_height_A": [0.85, 0.85, 0.81, 0.19, -0.38], "images_eV": [2.58, 2.91, 2.6, 2.98, 2.41], "images_cell_moment_muB": [0, 0, 0, 0, 0], "its_dips_relaxed": [{"minimum_eV": 2.56, "height_A": 0.85, "nearest_neighbours_A": {"S": [2.32, 2.37, 2.52], "Ta": [2.62, 2.71, 2.8]}}]}, {"minimum_eV": 2.39, "height_A": -0.38, "nearest_neighbours_A": {"S": [2.31, 2.45, 2.5, 2.56], "Ta": [2.75, 2.76, 3.01, 3.16]}}, {"hop": "climbed", "top_eV": 2.84, "images_height_A": [-0.38, -0.42, -1.11, -1.15, -1.09, -1.11, -1.21, -1.46, -1.59], "images_eV": [2.41, 2.64, 2.86, 2.56, 2.12, 2.1, 1.54, 0.61, 0.01], "images_cell_moment_muB": [0, 0, 0, 0, 0, 0, 0, 0, 0]}, {"minimum_eV": 0.0, "height_A": -1.59, "nearest_neighbours_A": {"Ta": [2.58, 2.58, 2.58]}}, {"hop": "climbed", "top_eV": 1.72, "images_height_A": [-1.59, -1.47, -1.41, -1.56, -1.62], "images_eV": [0.0, 0.83, 1.4, 1.74, 1.74], "images_cell_moment_muB": [0, 0, 0, 0, 0]}, {"minimum_eV": 1.74, "height_A": -1.62, "nearest_neighbours_A": {"S": [2.3, 2.4, 2.4], "Ta": [2.64, 2.65, 2.88]}}], "crosses_this_far_from_the_axis_A": 1.5, "higher_paths_tops_eV": [3.31, 3.31]}, "structures": {"about": "Cartesian positions in Å, from rev-vdW-DF2, of the guest and of 24 of the sheet's atoms about its way.", "cell": [[13.302, 0.0, 0.0], [-6.651, 11.52, 0.0], [0.0, 0.0, 17.0]], "empty": ["Ta -1.92 1.11 -0.05", "S 0.00 0.00 -0.91", "Ta -3.37 3.79 0.00", "S -1.64 2.89 1.57", "S -1.68 2.93 -1.62", "Ta 0.00 -2.22 -0.06", "S 1.67 -2.86 1.57", "S 1.70 -2.92 -1.63", "Ta 1.93 1.11 -0.06", "S 3.31 -0.02 1.57", "S 3.38 -0.01 -1.63", "Ta 0.00 3.83 -0.02", "S 1.64 2.88 1.57", "S 1.68 2.93 -1.63", "Ta 3.33 -1.92 -0.02", "S -4.97 -2.87 1.56", "S -4.98 -2.88 -1.57", "Ta -4.97 1.02 0.00", "S -3.32 -0.02 1.57", "S -3.37 -0.01 -1.62", "Ta -1.61 -4.81 0.00", "Ta -3.32 -1.92 -0.02", "S -1.67 -2.86 1.57", "S -1.70 -2.92 -1.63"], "landing_from_above": ["Pt -0.01 0.00 1.57", "Ta -1.74 1.01 -0.04", "S 0.00 0.00 -1.55", "Ta -3.37 3.83 0.00", "S -1.65 2.89 1.55", "S -1.65 2.91 -1.58", "Ta 0.00 -2.01 -0.04", "S 1.68 -2.87 1.56", "S 1.69 -2.89 -1.57", "Ta 1.74 1.00 -0.03", "S 3.32 -0.02 1.56", "S 3.34 -0.02 -1.57", "Ta 0.00 3.88 0.00", "S 1.64 2.89 1.56", "S 1.65 2.90 -1.57", "Ta 3.36 -1.94 0.00", "S -4.99 -2.88 1.58", "S -5.00 -2.88 -1.57", "Ta -4.99 1.00 0.00", "S -3.32 -0.01 1.56", "S -3.34 -0.02 -1.58", "Ta -1.63 -4.81 0.00", "Ta -3.36 -1.94 0.00", "S -1.68 -2.87 1.56", "S -1.69 -2.88 -1.58"], "landing_from_below": ["Pt -1.28 -0.74 -1.75", "Ta -2.05 1.19 -0.10", "S 0.10 0.06 -0.09", "Ta -3.38 3.84 -0.03", "S -1.65 2.89 1.56", "S -1.65 2.97 -1.66", "Ta 0.01 -2.36 -0.10", "S 1.68 -2.87 1.56", "S 1.75 -2.91 -1.65", "Ta 2.09 1.20 0.35", "S 3.46 -0.10 1.76", "S 3.29 0.03 -1.47", "Ta 0.00 3.87 0.00", "S 1.64 3.05 1.74", "S 1.67 2.83 -1.47", "Ta 3.37 -1.95 0.01", "S -4.93 -2.85 1.46", "S -5.05 -2.92 -1.71", "Ta -5.02 1.03 -0.05", "S -3.34 -0.08 1.44", "S -3.54 0.06 -1.87", "Ta -1.62 -4.85 -0.05", "Ta -3.40 -1.96 -0.24", "S -1.74 -2.85 1.45", "S -1.73 -3.09 -1.87"], "top_of_the_path": ["Pt -1.47 -0.11 0.41", "Ta -2.48 2.18 1.24", "S 0.11 -0.02 -1.26", "Ta -3.71 4.04 -0.74", "S -1.09 3.17 2.68", "S -1.65 2.90 -0.88", "Ta 0.02 -2.24 -0.33", "S 1.66 -2.92 1.37", "S 1.77 -2.91 -1.82", "Ta 1.88 0.98 0.04", "S 3.35 -0.12 1.58", "S 3.33 0.01 -1.62", "Ta 0.14 3.89 0.47", "S 1.85 2.77 1.76", "S 1.56 2.90 -1.38", "Ta 3.37 -1.97 -0.11", "S -4.98 -2.90 1.57", "S -5.02 -2.96 -1.62", "Ta -5.10 0.82 -0.12", "S -3.42 -0.02 1.79", "S -3.28 -0.02 -1.48", "Ta -1.66 -4.86 -0.11", "Ta -3.43 -2.02 -0.07", "S -1.59 -2.83 1.43", "S -1.76 -2.98 -1.75"]}, "run_times": ["relaxation with rev-vdW-DF2 in our DFT code (3 atoms): 9 s on 8 vCPUs (AMD EPYC).", "starting structures, relaxed by the learned potential PET-MAD-S 1.6 (47 atoms): 53 s on 4 vCPUs (AMD EPYC).", "rev-vdW-DF2 relaxations in our DFT code, with searches for lower electronic states, 27 runs (47 to 48 atoms): 70 to 525 s each on 16 vCPUs (AMD EPYC, Intel Xeon).", "a search for resting places and paths, by the learned potential PET-MAD-S 1.6 (48 atoms): 1,026 s on 8 vCPUs (AMD EPYC).", "rev-vdW-DF2 climbing elastic band in our DFT code, with a search for lower electronic states at its top, 7 runs (48 atoms): 630 to 1,440 s each on 16 vCPUs (AMD EPYC, Intel Xeon).", "single points in our DFT code, with searches for lower electronic states, by rev-vdW-DF2, r²SCAN+rVV10, RPBE, 5 runs (1 to 48 atoms): 348 to 3,075 s each on 16 vCPUs (AMD EPYC).", "single points in our DFT code, with searches for lower electronic states, by rev-vdW-DF2 (47 atoms): 130 s on 16 vCPUs (AMD EPYC).", "rev-vdW-DF2 relaxation of the solid metal in our DFT code (1 atoms): 13 s on 8 vCPUs (AMD EPYC)."]}